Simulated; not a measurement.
{"formula": "La4ScSb5", "space_group": "I4/mmm", "property": "optical response and colour of a metal", "method": {"name": "r²SCAN+rVV10", "program": "dft", "known_error": "In our tests on 21 metals, its reflectance near 633 nm missed the measured one by 4 percentage points in the median, but by 19 to 28 in copper, TiN and AuAl₂, and in an earlier test by 38 in VN."}, "notes": ["The spectrum is that of independent particles, without local fields or spin–orbit coupling. The free electrons' damping isn't calculated, but taken as 0.1 eV. The transitions between bands are smeared by 0.1 eV, and their lifetimes, which would smooth peaks and dips, are left out.", "A reflectance is a flat surface's at normal incidence, and the colour is that of its mirror reflection in daylight. They and ε are means over polarisations. The film is free-standing and has that mean ε, and the sunlight is AM1.5G. The sphere is far smaller than the wavelength, and a value for a range is a mean over photon energy. The dip is the lowest clear local minimum from 390 to 750 nm, and its place is only rough.", "r²SCAN+rVV10 misplaces the f levels of La, so the transitions from or to them are unreliable."], "caution": "Some of these results are doubtful; see the notes after them.", "values": {"unscreened_plasma_energy_of_free_electrons_eV": null, "polarisation_of_plasmon_and_onset": "none, as they are those of the mean ε", "lowest_plasmon_eV": null, "interband_onset_eV": null, "reflectance_percent": {"450 nm": 38, "550 nm": 39, "633 nm": 39, "650 nm": 39}, "permittivity_at_633_nm": {"ε1": 8.3, "ε2": 11}, "dip_in_reflectance": {"wavelength_nm": 400, "reflectance_percent": 37}, "interband_ε2": {"0.5 eV": 4.8, "0.75 eV": 11, "1 eV": 12, "1.25 eV": 14, "1.5 eV": 13, "2 eV": 11, "3 eV": 11, "5 eV": 9.7}, "colour_CIELAB": {"L*": 68, "a*": 0, "b*": 1, "C*": 1}, "sunlight_absorbed_by_an_opaque_piece_percent": 60, "daylight_through_a_10_nm_film_percent": 36, "width_of_hyperbolic_range_eV": 0.0, "absorption_of_a_small_sphere_in_water_um2_per_um3": {"400 to 700 nm": 13, "700 to 1350 nm": 4.8}, "mean_interband_ε2_from_800_to_2500_nm": 12}, "structure": {"cell": {"a": 4.555, "c": 31.933}, "sites": [["La", "4e", 0, 0, 0.1979], ["La", "4e", 0, 0, 0.4023], ["Sc", "2a", 0, 0, 0], ["Sb", "2b", 0, 0, 0.5], ["Sb", "4e", 0, 0, 0.0938], ["Sb", "4e", 0, 0, 0.3002]], "relaxed_in": "r²SCAN+rVV10", "starting_structure": "a calculated one from the Alexandria database"}, "ground_state": {"method": "r²SCAN+rVV10", "program": "dft", "energy_above_hull_meV_per_atom": 62, "magnetic_order": "none"}, "notes_on_the_results": {"notes": ["In this method it is a semimetal, whose few free carriers depend on how the Fermi level is smeared. Their plasma energy comes out about 1.3 eV (1.3 across c and 1.4 along c), which is too rough to count as a value, and the plasmon gets none either.", "Up to 8 eV, the mean ε₂ of the transitions between bands has local peaks of 14 at 1.3 eV and 9.8 at 5.2 eV. It is already over 1 at 0.3 eV, the lowest energy that is looked at, so no onset is given.", "The absorption of a small sphere of it in water has no strong, clear peak between 0.5 and 5 eV, but rises to 45 μm² per μm³ by 5 eV. The sphere's plasmon needs ε₁ near −3.5 and a small ε₂.", "From 4.94 eV to 5.29 eV, ε₁ is negative for one polarisation and positive for another, and that is the widest of several such stretches. But to count as hyperbolic it has to be larger in size than ε₂ in both, and no such range is 0.05 eV wide. Within that stretch it comes nearest at 5.12 eV, where ε is 1.2 + 9.6i across c and −1.2 + 10i along c."]}, "run_times": {"this_property": ["r²SCAN+rVV10 single point with independent-particle optics (10 atoms, 200 k-points, 208 bands, k·p interpolation between the k-points): 2.5 min on 4 vCPUs (AMD EPYC)."]}}